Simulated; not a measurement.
{"material": "amorphous Nd₀.₇Dy₀.₃O₁.₅ on InAs", "family": "amorphous insulators on silicon, germanium and other cubic channels", "design": {"channel": "InAs", "host": "Nd", "guest": "Dy", "share": 0.3, "nitrogen": 0}, "what": "one periodic stack of amorphous Nd₀.₇Dy₀.₃O₁.₅ and InAs(001), with two interfaces", "formula": "Dy17In48Nd39As40O96", "method": "A stack is periodic, with two abrupt interfaces on InAs(001), and has no native oxide, interlayer, hydrogen or fixed charge. Both of the channel's faces end in In. The insulator has just enough extra anions to take the electrons of the faces' cut bonds. The insulator was melted and quenched between the faces by the learned potential PET-MAD, with every mass set to 25 u, under restraints that keep the channel whole, its back bonds free of anions, the anions apart and the film unpolarised. Then r²SCAN relaxed it for up to about eight steps at one k-point, with the channel's inner planes held, and lined up the two sides by the potentials at their atoms. The insulator's edges are medians over 6 cells of the glass alone, which PET-MAD quenched and r²SCAN relaxed. They are from PBE0 with 1/ε∞ of exact exchange, in one snapshot of PET-MAD's zero-point and 300 K vibrations. The channel's edges are HSE06's at r²SCAN's lattice, with the valence edge raised as spin–orbit coupling raises r²SCAN's. The code is our DFT code, but for the channel's lattice and spin–orbit shift and the glass's ε∞, which are VASP's.", "check_against_measurements": {"summary": "This method failed its check, against internal photoemission from one group on 12 channels and photoemission from seven groups on silicon. Between channels, a change in the insulator's conduction edge over the channel's valence edge was 0.68 eV off (root mean square), where 0.5 was allowed and predicting no change gives 0.70. A change of insulator was 0.69 eV off for electrons, against 0.64, and 0.87 for holes, against 0.92. Without silica, both were about twice as far off as predicting no change. Against internal photoemission, the conduction edges of insulators other than silica lay 0.5 eV too low on silicon, on average, and 0.5 eV too high on germanium. Barriers for holes were 0.7 eV too high on average, and Al₂O₃'s and HfO₂'s on silicon 0.9 to 2.3 eV too high. Nine of the alloy channels weren't compared, SiGe among them. The channel's gap, which the barrier for electrons subtracts, is unchecked, as are the density, the permittivity and the bonds.", "properties": {}}, "known_limit": "Where our DFT code holds a lanthanide's 4f shell in the core, it uses pslibrary's PAW files with an added f projector. That projector was set by agreement with VASP, so a repeat in VASP isn't wholly independent.", "caveats": ["The potential feels no long-range field, and it sets where the ions near the interface end up, and so the interface's dipole. Melting eight pairs again in r²SCAN moved their mean barriers by up to 0.7 eV, and the standard errors leave that out.", "A stack has a gap if r²SCAN gives it over 0.3 eV at its one k-point. The others are averaged in, and the mean is unsound if they are the majority.", "The learned potential treated Dy as Y. DFT has Dy with its 4f shell in the core, so the edges leave out any 4f levels.", "The learned potential treated Nd as La. DFT has Nd with its 4f shell in the core, so the edges leave out any 4f levels.", "By our own rule, a cell is partly crystallised if its cations' strongest Bragg peak is over half a perfect crystal's. Glassy ones have 0.15 to 0.4 of it, and some lie between.", "The hybrid's gaps of these glasses can miss those of real films by about 2 eV either way. Silica's is 9.9 eV against a measured 8.9 (Afanas'ev and Stesmans, 2000)."], "this_stack": {"electron_barrier_ev": 3.029, "hole_barrier_ev": 1.758, "r2scan_gap_at_one_k_point_ev": 1.159}, "mean_of_all_stacks": {"electron_barrier_ev": 3.007, "hole_barrier_ev": 1.781, "percent_with_a_gap": 100.0}, "partly_crystallised": false, "strongest_bragg_peak_of_the_cations": 0.251, "mean_atom_of_the_channel_faces": {"bonds_to_insulator_anions": 2.188, "bonds_to_insulator_cations": 0.0, "bonds_along_the_face": 0.0, "share_with_under_four_bonds": 0.0}, "largest_force_left_ev_angstrom": 0.403, "quench_ps": 13.8, "structure_from_learned_potential": {"lattice_angstrom": [[12.219, 0.0, 0.0], [0.0, 12.219, 0.0], [0.0, 0.0, 35.338]], "sites_fractional": [["In", 0.9494, 0.9835, 0.4303], ["In", 0.2775, 0.2397, 0.4382], ["In", 0.015, 0.4921, 0.4368], ["In", 0.223, 0.7362, 0.4294], ["In", 0.5174, 0.9938, 0.4207], ["In", 0.7215, 0.2359, 0.4245], ["In", 0.5122, 0.5503, 0.4406], ["In", 0.7568, 0.7297, 0.4291], ["As", 0.14, 0.3642, 0.3947], ["As", 0.3755, 0.1197, 0.3866], ["As", 0.1091, 0.8804, 0.3916], ["As", 0.3707, 0.6293, 0.3901], ["As", 0.6063, 0.3912, 0.3919], ["As", 0.8694, 0.1321, 0.3851], ["As", 0.6342, 0.8551, 0.385], ["As", 0.8848, 0.6046, 0.3897], ["In", 0.0078, 0.255, 0.346], ["In", 0.2438, 0.9965, 0.3455], ["In", 0.996, 0.7457, 0.3459], ["In", 0.249, 0.4955, 0.3466], ["In", 0.4983, 0.2539, 0.3454], ["In", 0.7483, 0.9979, 0.3437], ["In", 0.495, 0.7454, 0.3436], ["In", 0.745, 0.4946, 0.346], ["As", 0.125, 0.125, 0.3025], ["As", 0.375, 0.375, 0.3025], ["As", 0.125, 0.625, 0.3025], ["As", 0.375, 0.875, 0.3025], ["As", 0.625, 0.125, 0.3025], ["As", 0.875, 0.375, 0.3025], ["As", 0.625, 0.625, 0.3025], ["As", 0.875, 0.875, 0.3025], ["In", 0.0, 0.0, 0.2593], ["In", 0.25, 0.25, 0.2593], ["In", 0.0, 0.5, 0.2593], ["In", 0.25, 0.75, 0.2593], ["In", 0.5, 0.0, 0.2593], ["In", 0.75, 0.25, 0.2593], ["In", 0.5, 0.5, 0.2593], ["In", 0.75, 0.75, 0.2593], ["As", 0.125, 0.375, 0.2161], ["As", 0.375, 0.125, 0.2161], ["As", 0.125, 0.875, 0.2161], ["As", 0.375, 0.625, 0.2161], ["As", 0.625, 0.375, 0.2161], ["As", 0.875, 0.125, 0.2161], ["As", 0.625, 0.875, 0.2161], ["As", 0.875, 0.625, 0.2161], ["In", 0.0, 0.25, 0.1729], ["In", 0.25, 0.0, 0.1729], ["In", 0.0, 0.75, 0.1729], ["In", 0.25, 0.5, 0.1729], ["In", 0.5, 0.25, 0.1729], ["In", 0.75, 0.0, 0.1729], ["In", 0.5, 0.75, 0.1729], ["In", 0.75, 0.5, 0.1729], ["As", 0.125, 0.125, 0.1297], ["As", 0.375, 0.375, 0.1297], ["As", 0.125, 0.625, 0.1297], ["As", 0.375, 0.875, 0.1297], ["As", 0.625, 0.125, 0.1297], ["As", 0.875, 0.375, 0.1297], ["As", 0.625, 0.625, 0.1297], ["As", 0.875, 0.875, 0.1297], ["In", 0.9987, 0.0005, 0.0876], ["In", 0.2509, 0.251, 0.0883], ["In", 0.9985, 0.503, 0.0847], ["In", 0.2592, 0.7398, 0.0844], ["In", 0.5112, 0.9882, 0.0907], ["In", 0.7481, 0.2561, 0.087], ["In", 0.4955, 0.5066, 0.0826], ["In", 0.7594, 0.7419, 0.084], ["As", 0.1498, 0.3954, 0.0454], ["As", 0.386, 0.1166, 0.0513], ["As", 0.1245, 0.8668, 0.0437], ["As", 0.3833, 0.6335, 0.0318], ["As", 0.6246, 0.3785, 0.0391], ["As", 0.9025, 0.155, 0.049], ["As", 0.635, 0.8785, 0.0437], ["As", 0.8855, 0.6229, 0.0313], ["In", 0.0533, 0.269, 0.9979], ["In", 0.2753, 0.9833, 0.0098], ["In", 0.0476, 0.7328, 0.9902], ["In", 0.2542, 0.4963, 0.9852], ["In", 0.5263, 0.2072, 0.0072], ["In", 0.7606, 0.0335, 0.0159], ["In", 0.5071, 0.7917, 0.9912], ["In", 0.7382, 0.5058, 0.9902], ["Nd", 0.5712, 0.5217, 0.6884], ["Nd", 0.8543, 0.2319, 0.7582], ["Nd", 0.7836, 0.8359, 0.6065], ["Dy", 0.0246, 0.028, 0.9641], ["O", 0.7684, 0.8724, 0.7994], ["Nd", 0.1756, 0.4462, 0.6859], ["O", 0.6311, 0.6261, 0.97], ["Nd", 0.6009, 0.4039, 0.5945], ["Nd", 0.0777, 0.6647, 0.6225], ["Nd", 0.8627, 0.4545, 0.6843], ["Nd", 0.0573, 0.9115, 0.8776], ["O", 0.9884, 0.032, 0.8263], ["O", 0.2757, 0.3557, 0.7348], ["O", 0.4497, 0.3475, 0.8711], ["O", 0.8716, 0.8773, 0.8805], ["O", 0.6177, 0.9128, 0.618], ["O", 0.403, 0.2815, 0.4768], ["O", 0.4317, 0.945, 0.7925], ["Dy", 0.3201, 0.269, 0.8387], ["Nd", 0.556, 0.7012, 0.5284], ["O", 0.0835, 0.0587, 0.6449], ["Nd", 0.933, 0.9711, 0.6827], ["O", 0.6241, 0.5355, 0.548], ["Nd", 0.2714, 0.759, 0.9232], ["O", 0.0601, 0.8458, 0.9432], ["O", 0.9824, 0.1776, 0.567], ["Nd", 0.0086, 0.2288, 0.5042], ["Dy", 0.1855, 0.7076, 0.8211], ["O", 0.4446, 0.8593, 0.5515], ["O", 0.1285, 0.6696, 0.5521], ["Dy", 0.1115, 0.7065, 0.7243], ["Dy", 0.3232, 0.0039, 0.8355], ["Nd", 0.6108, 0.9976, 0.7796], ["O", 0.3793, 0.863, 0.6969], ["Nd", 0.0307, 0.2082, 0.8532], ["O", 0.5953, 0.8508, 0.9412], ["O", 0.8615, 0.8472, 0.4545], ["Nd", 0.401, 0.7946, 0.7595], ["O", 0.949, 0.1931, 0.9601], ["Nd", 0.0304, 0.2504, 0.6353], ["O", 0.2829, 0.4361, 0.8237], ["Nd", 0.5214, 0.3775, 0.9305], ["O", 0.1975, 0.8232, 0.769], ["Dy", 0.8457, 0.7492, 0.8355], ["O", 0.285, 0.6198, 0.7151], ["Nd", 0.1557, 0.2069, 0.7486], ["Dy", 0.5998, 0.6772, 0.9136], ["Nd", 0.6871, 0.201, 0.6769], ["O", 0.0937, 0.0756, 0.9074], ["O", 0.1848, 0.1992, 0.4863], ["O", 0.5869, 0.516, 0.8881], ["O", 0.429, 0.7028, 0.9006], ["O", 0.4544, 0.2204, 0.7975], ["O", 0.1819, 0.2958, 0.8805], ["O", 0.883, 0.4283, 0.75], ["Dy", 0.987, 0.481, 0.7962], ["O", 0.2101, 0.4081, 0.5355], ["O", 0.736, 0.5838, 0.7163], ["O", 0.9677, 0.8249, 0.7337], ["Nd", 0.2536, 0.1948, 0.9313], ["O", 0.7238, 0.3886, 0.822], ["O", 0.3641, 0.1117, 0.8815], ["O", 0.6597, 0.0645, 0.5419], ["O", 0.3889, 0.0443, 0.6301], ["O", 0.3995, 0.1024, 0.5401], ["O", 0.2378, 0.8613, 0.8608], ["Nd", 0.7933, 0.0353, 0.8514], ["Dy", 0.0483, 0.9258, 0.7776], ["O", 0.0862, 0.0365, 0.7298], ["Nd", 0.2481, 0.9952, 0.6778], ["O", 0.7316, 0.1437, 0.7958], ["O", 0.7693, 0.8517, 0.6802], ["O", 0.8352, 0.109, 0.7088], ["O", 0.5965, 0.0462, 0.8516], ["O", 0.0214, 0.7886, 0.8245], ["Dy", 0.3307, 0.9372, 0.515], ["O", 0.9399, 0.4053, 0.4804], ["O", 0.4996, 0.3263, 0.6729], ["O", 0.0291, 0.5839, 0.6865], ["O", 0.4381, 0.213, 0.956], ["O", 0.1712, 0.7829, 0.6673], ["O", 0.1532, 0.6241, 0.9608], ["Nd", 0.395, 0.5415, 0.8653], ["O", 0.6451, 0.091, 0.4435], ["O", 0.3976, 0.3359, 0.582], ["O", 0.3605, 0.6628, 0.8071], ["O", 0.4539, 0.9889, 0.4735], ["O", 0.1692, 0.1104, 0.9859], ["O", 0.8514, 0.2125, 0.8756], ["Dy", 0.7854, 0.2123, 0.934], ["O", 0.659, 0.1302, 0.9803], ["O", 0.265, 0.5755, 0.6299], ["O", 0.7119, 0.3303, 0.7227], ["O", 0.2351, 0.3003, 0.6384], ["Dy", 0.7142, 0.4783, 0.7691], ["O", 0.5725, 0.0823, 0.7163], ["O", 0.7044, 0.8006, 0.5393], ["O", 0.0686, 0.443, 0.6217], ["O", 0.8734, 0.9467, 0.9825], ["Nd", 0.7831, 0.4771, 0.8762], ["O", 0.7442, 0.0305, 0.9166], ["Nd", 0.3399, 0.5057, 0.768], ["O", 0.9323, 0.07, 0.4805], ["O", 0.1184, 0.5896, 0.7763], ["O", 0.7592, 0.4041, 0.9416], ["Dy", 0.3388, 0.7058, 0.665], ["O", 0.5293, 0.4792, 0.7534], ["O", 0.0219, 0.2931, 0.7923], ["Nd", 0.7888, 0.8534, 0.9374], ["Nd", 0.7552, 0.4469, 0.5068], ["Dy", 0.3145, 0.2598, 0.5286], ["Dy", 0.2358, 0.43, 0.5966], ["O", 0.8281, 0.6014, 0.7999], ["Nd", 0.7778, 0.1683, 0.585], ["Nd", 0.7775, 0.7608, 0.738], ["O", 0.8505, 0.012, 0.6161], ["Nd", 0.549, 0.0548, 0.9172], ["Nd", 0.4544, 0.2419, 0.7329], ["O", 0.9716, 0.815, 0.6192], ["O", 0.4251, 0.5835, 0.4894], ["Nd", 0.0624, 0.7996, 0.512], ["Nd", 0.5524, 0.158, 0.4964], ["O", 0.5932, 0.8309, 0.7427], ["O", 0.2164, 0.1308, 0.811], ["O", 0.5154, 0.6902, 0.6661], ["O", 0.3626, 0.8859, 0.9705], ["O", 0.1575, 0.9369, 0.538], ["Nd", 0.5662, 0.8969, 0.6798], ["O", 0.7, 0.4729, 0.644], ["O", 0.3393, 0.4743, 0.9325], ["Nd", 0.2437, 0.5795, 0.509], ["O", 0.8412, 0.2719, 0.6415], ["O", 0.918, 0.8897, 0.5437], ["O", 0.0454, 0.3145, 0.6986], ["O", 0.6531, 0.6315, 0.4634], ["Nd", 0.1273, 0.4712, 0.9027], ["O", 0.1509, 0.3593, 0.9575], ["O", 0.9775, 0.4636, 0.86], ["O", 0.2102, 0.626, 0.8769], ["O", 0.3119, 0.1471, 0.7059], ["Nd", 0.7792, 0.9442, 0.5068], ["Dy", 0.4009, 0.2244, 0.6344], ["Nd", 0.0327, 0.9868, 0.5858], ["O", 0.5951, 0.193, 0.6126], ["Nd", 0.6031, 0.248, 0.8387], ["O", 0.251, 0.788, 0.4844], ["O", 0.695, 0.2958, 0.4785], ["O", 0.1201, 0.6152, 0.4587], ["Dy", 0.5099, 0.0081, 0.5832], ["O", 0.7643, 0.6747, 0.8867], ["O", 0.7387, 0.3366, 0.5569], ["O", 0.6222, 0.2332, 0.905]]}, "structure_after_r2scan": {"lattice_angstrom": [[12.219, 0.0, 0.0], [0.0, 12.219, 0.0], [0.0, 0.0, 35.338]], "sites_fractional": [["In", 0.9412, 0.9935, 0.4337], ["In", 0.2764, 0.2299, 0.4417], ["In", 0.0122, 0.489, 0.4397], ["In", 0.2091, 0.7392, 0.4354], ["In", 0.515, 0.9931, 0.4227], ["In", 0.7181, 0.234, 0.4283], ["In", 0.5119, 0.5567, 0.4435], ["In", 0.7531, 0.7364, 0.4293], ["As", 0.14, 0.362, 0.3969], ["As", 0.3745, 0.1196, 0.3873], ["As", 0.1034, 0.8846, 0.3946], ["As", 0.3638, 0.6345, 0.3939], ["As", 0.6068, 0.3937, 0.3941], ["As", 0.8647, 0.1358, 0.3855], ["As", 0.6285, 0.8558, 0.3845], ["As", 0.8844, 0.6067, 0.3919], ["In", 0.0077, 0.2551, 0.3472], ["In", 0.2421, 0.9948, 0.3469], ["In", 0.9971, 0.7475, 0.3476], ["In", 0.2493, 0.4963, 0.3489], ["In", 0.4994, 0.2558, 0.347], ["In", 0.7475, 0.9979, 0.3447], ["In", 0.4899, 0.7418, 0.3447], ["In", 0.7454, 0.4948, 0.3475], ["As", 0.125, 0.125, 0.3025], ["As", 0.375, 0.375, 0.3025], ["As", 0.125, 0.625, 0.3025], ["As", 0.375, 0.875, 0.3025], ["As", 0.625, 0.125, 0.3025], ["As", 0.875, 0.375, 0.3025], ["As", 0.625, 0.625, 0.3025], ["As", 0.875, 0.875, 0.3025], ["In", 0.0, 0.0, 0.2593], ["In", 0.25, 0.25, 0.2593], ["In", 0.0, 0.5, 0.2593], ["In", 0.25, 0.75, 0.2593], ["In", 0.5, 0.0, 0.2593], ["In", 0.75, 0.25, 0.2593], ["In", 0.5, 0.5, 0.2593], ["In", 0.75, 0.75, 0.2593], ["As", 0.125, 0.375, 0.2161], ["As", 0.375, 0.125, 0.2161], ["As", 0.125, 0.875, 0.2161], ["As", 0.375, 0.625, 0.2161], ["As", 0.625, 0.375, 0.2161], ["As", 0.875, 0.125, 0.2161], ["As", 0.625, 0.875, 0.2161], ["As", 0.875, 0.625, 0.2161], ["In", 0.0, 0.25, 0.1729], ["In", 0.25, 0.0, 0.1729], ["In", 0.0, 0.75, 0.1729], ["In", 0.25, 0.5, 0.1729], ["In", 0.5, 0.25, 0.1729], ["In", 0.75, 0.0, 0.1729], ["In", 0.5, 0.75, 0.1729], ["In", 0.75, 0.5, 0.1729], ["As", 0.125, 0.125, 0.1297], ["As", 0.375, 0.375, 0.1297], ["As", 0.125, 0.625, 0.1297], ["As", 0.375, 0.875, 0.1297], ["As", 0.625, 0.125, 0.1297], ["As", 0.875, 0.375, 0.1297], ["As", 0.625, 0.625, 0.1297], ["As", 0.875, 0.875, 0.1297], ["In", 0.9971, 0.0013, 0.0865], ["In", 0.2509, 0.2505, 0.0871], ["In", 0.9982, 0.502, 0.0829], ["In", 0.2589, 0.7388, 0.0832], ["In", 0.5098, 0.9899, 0.0892], ["In", 0.7497, 0.2544, 0.0861], ["In", 0.495, 0.5058, 0.0821], ["In", 0.7589, 0.743, 0.082], ["As", 0.1536, 0.3978, 0.0446], ["As", 0.385, 0.1168, 0.0489], ["As", 0.1234, 0.8664, 0.0434], ["As", 0.3855, 0.6326, 0.032], ["As", 0.6235, 0.3776, 0.0392], ["As", 0.9036, 0.1561, 0.0476], ["As", 0.6348, 0.8809, 0.0424], ["As", 0.8844, 0.6245, 0.0293], ["In", 0.0652, 0.2705, 0.9954], ["In", 0.2752, 0.979, 0.008], ["In", 0.0532, 0.7371, 0.9873], ["In", 0.2635, 0.4984, 0.9816], ["In", 0.526, 0.2097, 0.0043], ["In", 0.7637, 0.0334, 0.0131], ["In", 0.51, 0.7897, 0.9891], ["In", 0.7253, 0.5119, 0.9891], ["Nd", 0.5806, 0.4996, 0.6937], ["Nd", 0.8571, 0.2246, 0.7582], ["Nd", 0.7837, 0.8363, 0.61], ["Dy", 0.0282, 0.0325, 0.9605], ["O", 0.7706, 0.8701, 0.7971], ["Nd", 0.1789, 0.4403, 0.6866], ["O", 0.6168, 0.636, 0.9708], ["Nd", 0.6119, 0.4044, 0.5946], ["Nd", 0.081, 0.6533, 0.6271], ["Nd", 0.8726, 0.4489, 0.6906], ["Nd", 0.0573, 0.9129, 0.876], ["O", 0.989, 0.0312, 0.8286], ["O", 0.2747, 0.3483, 0.7361], ["O", 0.4553, 0.3522, 0.8667], ["O", 0.8725, 0.8817, 0.8793], ["O", 0.6145, 0.9085, 0.6211], ["O", 0.404, 0.2734, 0.4794], ["O", 0.4338, 0.9469, 0.793], ["Dy", 0.3224, 0.2764, 0.8356], ["Nd", 0.5727, 0.7023, 0.5286], ["O", 0.0823, 0.0555, 0.6487], ["Nd", 0.922, 0.9883, 0.6865], ["O", 0.6374, 0.5399, 0.5497], ["Nd", 0.2689, 0.7601, 0.9197], ["O", 0.0713, 0.8501, 0.9411], ["O", 0.9851, 0.1766, 0.5699], ["Nd", 0.0092, 0.2326, 0.5076], ["Dy", 0.1872, 0.7079, 0.8196], ["O", 0.4593, 0.8552, 0.5507], ["O", 0.1592, 0.6315, 0.5621], ["Dy", 0.1079, 0.7048, 0.7251], ["Dy", 0.3219, 0.0074, 0.8346], ["Nd", 0.6146, 0.9945, 0.7808], ["O", 0.3865, 0.8559, 0.6941], ["Nd", 0.0391, 0.2048, 0.8529], ["O", 0.5952, 0.8592, 0.9401], ["O", 0.8392, 0.8654, 0.4535], ["Nd", 0.3983, 0.8018, 0.7585], ["O", 0.952, 0.1983, 0.9602], ["Nd", 0.0354, 0.25, 0.6365], ["O", 0.2813, 0.4434, 0.8234], ["Nd", 0.5277, 0.3787, 0.9246], ["O", 0.193, 0.8284, 0.7682], ["Dy", 0.8458, 0.7525, 0.8357], ["O", 0.2797, 0.6141, 0.7179], ["Nd", 0.1442, 0.2035, 0.7494], ["Dy", 0.5975, 0.6832, 0.9123], ["Nd", 0.6814, 0.2216, 0.6784], ["O", 0.1019, 0.0769, 0.9056], ["O", 0.1834, 0.1907, 0.4898], ["O", 0.5865, 0.5255, 0.8858], ["O", 0.4294, 0.7084, 0.8983], ["O", 0.4546, 0.216, 0.7961], ["O", 0.1904, 0.2946, 0.8797], ["O", 0.8881, 0.427, 0.7548], ["Dy", 0.9929, 0.4742, 0.8003], ["O", 0.2102, 0.4012, 0.5341], ["O", 0.746, 0.5832, 0.7189], ["O", 0.9615, 0.8252, 0.7326], ["Nd", 0.2598, 0.1929, 0.9286], ["O", 0.7188, 0.3855, 0.8254], ["O", 0.3714, 0.1094, 0.8814], ["O", 0.661, 0.0656, 0.5444], ["O", 0.4015, 0.0496, 0.6336], ["O", 0.4011, 0.0986, 0.5438], ["O", 0.2357, 0.8633, 0.8607], ["Nd", 0.7993, 0.0417, 0.8517], ["Dy", 0.036, 0.9237, 0.778], ["O", 0.0288, 0.0591, 0.7379], ["Nd", 0.2563, 0.9835, 0.6708], ["O", 0.7358, 0.1415, 0.7967], ["O", 0.7694, 0.8558, 0.6795], ["O", 0.8068, 0.1086, 0.7101], ["O", 0.6022, 0.0427, 0.8501], ["O", 0.0204, 0.7887, 0.8253], ["Dy", 0.3334, 0.9317, 0.5195], ["O", 0.9348, 0.404, 0.4835], ["O", 0.4931, 0.312, 0.6792], ["O", 0.0293, 0.577, 0.6881], ["O", 0.4416, 0.2157, 0.9531], ["O", 0.1711, 0.7784, 0.6686], ["O", 0.1595, 0.6265, 0.9592], ["Nd", 0.3985, 0.5481, 0.8632], ["O", 0.6424, 0.0883, 0.4457], ["O", 0.4044, 0.344, 0.5817], ["O", 0.362, 0.6651, 0.804], ["O", 0.4474, 0.991, 0.4751], ["O", 0.174, 0.1107, 0.9837], ["O", 0.8631, 0.2053, 0.8766], ["Dy", 0.7871, 0.2167, 0.9319], ["O", 0.6606, 0.133, 0.9789], ["O", 0.2568, 0.5621, 0.6372], ["O", 0.7206, 0.3381, 0.7266], ["O", 0.2405, 0.3017, 0.6384], ["Dy", 0.719, 0.4776, 0.7729], ["O", 0.5659, 0.0825, 0.7171], ["O", 0.7186, 0.8053, 0.5454], ["O", 0.0675, 0.4379, 0.6232], ["O", 0.8786, 0.9451, 0.981], ["Nd", 0.7839, 0.4885, 0.8735], ["O", 0.7475, 0.0377, 0.9164], ["Nd", 0.3473, 0.5038, 0.7669], ["O", 0.9176, 0.0932, 0.4807], ["O", 0.1109, 0.5933, 0.7779], ["O", 0.7395, 0.4097, 0.9405], ["Dy", 0.3426, 0.6917, 0.6673], ["O", 0.5346, 0.4896, 0.7582], ["O", 0.0215, 0.2881, 0.794], ["Nd", 0.7852, 0.8632, 0.9344], ["Nd", 0.7535, 0.4404, 0.5083], ["Dy", 0.3164, 0.2561, 0.5307], ["Dy", 0.2299, 0.4361, 0.5958], ["O", 0.8316, 0.5839, 0.812], ["Nd", 0.7835, 0.1697, 0.5883], ["Nd", 0.7717, 0.7654, 0.7346], ["O", 0.8542, 0.004, 0.6161], ["Nd", 0.5528, 0.0603, 0.914], ["Nd", 0.429, 0.2109, 0.7325], ["O", 0.98, 0.7962, 0.6049], ["O", 0.4312, 0.589, 0.4935], ["Nd", 0.0812, 0.7845, 0.5324], ["Nd", 0.5503, 0.1503, 0.4984], ["O", 0.5912, 0.8353, 0.7417], ["O", 0.2152, 0.1351, 0.8112], ["O", 0.508, 0.6426, 0.6661], ["O", 0.3583, 0.8735, 0.9707], ["O", 0.181, 0.9187, 0.5554], ["Nd", 0.5649, 0.9197, 0.6824], ["O", 0.7017, 0.4327, 0.6497], ["O", 0.3501, 0.4783, 0.9294], ["Nd", 0.2487, 0.5682, 0.5089], ["O", 0.8489, 0.2505, 0.6436], ["O", 0.9443, 0.9108, 0.5365], ["O", 0.0396, 0.3144, 0.6995], ["O", 0.6513, 0.6436, 0.4661], ["Nd", 0.139, 0.4671, 0.8998], ["O", 0.1658, 0.3604, 0.9563], ["O", 0.9819, 0.4535, 0.8644], ["O", 0.2141, 0.6253, 0.8754], ["O", 0.2837, 0.1082, 0.7155], ["Nd", 0.7878, 0.9482, 0.5104], ["Dy", 0.4117, 0.2319, 0.6311], ["Nd", 0.0308, 0.9904, 0.5886], ["O", 0.6017, 0.2056, 0.6138], ["Nd", 0.6027, 0.2434, 0.8359], ["O", 0.2383, 0.786, 0.491], ["O", 0.6787, 0.2951, 0.4813], ["O", 0.119, 0.6079, 0.4627], ["Dy", 0.52, 0.0026, 0.5834], ["O", 0.7658, 0.6838, 0.8888], ["O", 0.7515, 0.337, 0.5591], ["O", 0.6268, 0.2325, 0.9014]]}, "definitions": "The barrier for holes is the channel's valence edge less the insulator's, and that for electrons is the insulator's conduction edge less the channel's. By our own rule, the glass's valence edge passes over one filled level for every 20 anions, which in oxides usually puts it 0.2 to 0.7 eV under the highest, and with nitrogen can put it further. Its conduction edge passes over up to as many empty levels that are spread over fewer than ten atoms.", "run_times": ["r²SCAN and HSE06 on the channel's crystal in our DFT code (8 atoms): 52 s on 16 vCPUs (AMD EPYC).", "melt, quench and vibrations of the glass with PET-MAD, 6 runs (100 atoms): 1,893 to 3,154 s each on 4 vCPUs (AMD EPYC).", "r²SCAN relaxation of the glass in our DFT code, 6 runs (100 atoms): 210 to 644 s each on 16 vCPUs (Intel Xeon).", "levels of the glass in our DFT code, once with HSE06 and twice with dielectric-dependent PBE0, 6 runs (100 atoms): 318 to 732 s each on 16 vCPUs (Intel Xeon).", "melt and quench of the insulator on the channel with PET-MAD, 10 runs (240 atoms): 828 to 2,774 s each on 16 vCPUs (AMD EPYC, Intel Xeon).", "r²SCAN relaxation of the stack in our DFT code, 10 runs (240 atoms): 406 to 1,346 s each on 16 vCPUs (AMD EPYC, Intel Xeon)."]}